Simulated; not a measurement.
{"formula": "Ca4Al6O13", "space_group": "I-43m", "property": "surface energy and band edges", "of": {"face": "(1 1 1)", "terminations": ["3 Ca, with Ca at 0.58 Å beneath it as cut", "6 Al, with 3 O at 0.31 Å beneath it as cut"]}, "method": {"name": "r²SCAN on a slab", "program": "dft"}, "notes": ["The cut breaks 5.2 Ca–O (2.26 to 2.34 Å) and 4.5 Al–O (1.75 Å) bonds per nm², for the two new faces together.", "The slab's two sides differ, so its energy and stress are their means, and any pair of numbers is in the order of the terminations.", "The slab is bare and stoichiometric. A learned potential (PET-OMat) chose its cut.", "The remaining notes are on the crystal's structure and ground state.", "The gap in r²SCAN is typically 20 to 30% too narrow, by our tests."], "caution": "Some of these results are doubtful; see the notes after them.", "values": {"mean_surface_energy_J_per_m2": null, "ionisation_energy_eV": null, "electron_affinity_eV": null}, "structure": {"cell": {"a": 8.794}, "sites": [["Ca", "8c", 0.1538, 0.1538, 0.1538], ["Al", "12d", 0.25, 0.5, 0], ["O", "2a", 0, 0, 0], ["O", "24g", 0.1396, 0.1396, 0.41]], "relaxed_in": "r²SCAN", "starting_structure": "a calculated one from the Materials Project", "slab": {"atoms": 161, "thickness_A": 17.8, "surface_cell": {"a": 12.44, "b": 12.44, "gamma": 60.0}}}, "ground_state": {"method": "r²SCAN", "program": "dft", "energy_above_hull_meV_per_atom": 38, "magnetic_order": "none"}, "notes_on_the_results": {"notes": ["As cut, the slab has an electric field inside, from a polar cut or from charge that passes between its sides, and it wasn't relaxed. Another termination of this face needn't have one. Such a field tilts a slab's levels, and makes its energy depend on its thickness. So its figures are unreliable, and none is given as a value.", "The remaining notes are on the crystal's structure and ground state.", "Learned potentials relaxed some other structures of this formula and put them higher, and DFT didn't calculate them, so one may still be lower."], "on_the_method": {"known_error": "None applies, since it gives no value."}}, "run_times": {"this_property": ["The learned potential PET-OMat, first guess at the structure, which DFT may not use (23 atoms): 9 s on 4 vCPUs (AMD EPYC).", "The learned potential PET-OMat, screening and relaxations of candidate slabs, 6 runs: from 1.8 min (at most 128 atoms, 1 face) to 5.8 min (at most 128 atoms, 7 faces) on 16 vCPUs (AMD EPYC), summing to 22 min.", "r²SCAN single point, 19 runs: from 13 s (23 atoms, 66 k-points) to 35 min (184 atoms, 6 k-points, cell with vacuum) on 16 vCPUs, summing to 1.8 h.", "r²SCAN single point (184 atoms, 24 k-points, cell with vacuum): 56 min on 32 vCPUs (Intel Xeon).", "r²SCAN single point, 4 runs (23 atoms): from 7 s (54 k-points) to 19 s (42 k-points) on 4 vCPUs, summing to 51 s.", "r²SCAN relaxation in a fixed cell, 2 runs (4 k-points, cell with vacuum): 6.9 min (69 atoms, 22 steps) and 10 min (115 atoms, 9 steps) on 16 vCPUs.", "r²SCAN single point with band energies (115 atoms, 9 k-points, bands at 16 k-points, cell with vacuum): 14 min on 16 vCPUs (Intel Xeon).", "r²SCAN single point with band energies (23 atoms, 3×3×3 k-mesh, bands at 1 k-point): 7 s on 4 vCPUs (AMD EPYC).", "HSE06 single point with band energies (23 atoms, 3×3×3 k-mesh, bands at 1 k-point): 33 s on 16 vCPUs (AMD EPYC).", "Together these used 73 vCPU-hours.", "These runs were for 7 cuts of its faces together."]}}